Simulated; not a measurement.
{"formula": "KH4F5", "space_group": "I4_1/a", "property": "point defect", "of": {"defect": "F vacancy", "site": ["F", "4b", 0, 0.25, 0.625]}, "method": {"name": "r²SCAN supercell at one k-point, searched from several starting structures in PBEsol, corrected for its size, and set against HSE06's band edges", "program": "VASP 6.6.1, with our DFT code for the band edges and the permittivity, and pydefect 0.10.1 for the correction", "known_error": "Seven anion vacancies' levels were 0.6 eV from measured ones on average; formation energies were 0.5 eV off for Schottky and Frenkel pairs, nearly all in halides, and a like calculation of neutral oxygen vacancies was 0.8 eV off."}, "notes": ["Charges from +1 to −1 were calculated, in a supercell of 100 atoms whose images lie 11.7 Å apart. There, at one mean-value k-point, away from Γ, VASP relaxed nine defect structures with PBEsol, and then, with r²SCAN, the best at each charge that the defect held. A relaxation stops, often at its first step in the second functional, once it is predicted to gain under 4 meV more in the first or 8 meV in the second, and that gain is counted. One that runs out of steps may have up to 50 meV left. The size correction (after Kumagai and Oba) uses a static permittivity of 3.5 to 3.9 by axis. Of two sites it is on the one that is lowest at a charge of +1, by 0.19 eV in PBEsol. Its other charges were started only there, and on another site its levels may differ.", "The remaining notes are on the crystal's structure and ground state.", "The gap of a halide in r²SCAN is typically 25 to 35% too narrow, by our tests."], "caution": "Some of these results are doubtful; see the notes after them.", "values": {"host_band_gap_eV": 9.95, "stable_charges": [1, -1], "transition_levels": [{"charges": "+1/-1", "above_valence_band_eV": 6.89, "below_conduction_band_eV": 3.06}], "formation_energy_with_fermi_level_at_valence_band_top_eV": {"+1": -4.17, "-1": 9.61}, "formation_energy_with_fermi_level_in_mid_gap_eV": 0.81, "growth_for_these_energies": {"favours_the_defect": "most", "chemical_potentials_from_elements_at_0_K_eV": {"F": -2.65}, "in_equilibrium_with": ["H₂ gas at 1000 K and 1 bar", "solid KH₃F₄ from the Materials Project"]}, "opposite_growth": {"chemical_potentials_from_elements_at_0_K_eV": {"F": -1.09}, "in_equilibrium_with": ["F₂ gas at 1000 K and 1 bar"], "adds_to_formation_energy_eV": 1.56}}, "structure": {"origin_choice": 2, "cell": {"a": 6.215, "c": 12.791}, "sites": [["K", "4a", 0, 0.25, 0.125], ["H", "16f", 0.1218, 0.0961, 0.6885], ["F", "4b", 0, 0.25, 0.625], ["F", "16f", 0.2045, 0.4927, 0.2714]], "relaxed_in": "r²SCAN", "starting_structure": "a measured one from the Crystallography Open Database"}, "ground_state": {"method": "r²SCAN", "program": "our DFT code", "energy_above_hull_meV_per_atom": 0, "magnetic_order": "none"}, "notes_on_the_results": {"notes": ["Aligned by the mean electrostatic potential, HSE06's valence-band top lies 1.17 eV below r²SCAN's, and its conduction-band bottom 0.29 eV above r²SCAN's, whose gap is 8.48 eV with the supercell's settings. Unless it is said below, a deep level stays put while those edges move, so its depth changes by that edge's shift.", "The level (+1/−1) takes more than one electron at once (negative U), and there the charge 0 lies 1.10 eV higher.", "At a charge of +1, one H atom nearby moves 1.0 Å, and then has 1 F at 0.96 Å, while 3 other H atoms move 1.0 Å. At a charge of −1, one H atom nearby moves 1.8 Å, into the empty site, and then has 3 H at 1.16 to 1.21 Å, while one other H atom moves 1.5 Å towards the site.", "With the Fermi level at the valence-band top, the formation energy is 3.82 eV at a charge of 0. By these runs that charge is never stable.", "F₂ and H₂ are taken as no richer than at 1000 K and 1 bar, and all else is at 0 K. With the Fermi level less than 4.17 eV above the valence-band top, or less than 0.34 eV below the conduction-band bottom, its energy is below zero, so it would form until it had pushed the Fermi level back.", "At a charge of −1 it has in effect become H on F's site beside a vacancy of H. No barrier to that change was calculated, so a plain vacancy may persist, with other levels. Only the nearest neighbours are listed, so longer bonds may be left out. HSE06 often makes so wide a gap too narrow, by a few tenths of an eV or, in the widest, by over 2 eV, so levels may lie further from one edge or both than is given, and one just inside the true gap may be missed. The edges' error also passes into the formation energies of charged states, and of those with a shallow or localised carrier.", "The remaining notes are on the crystal's structure and ground state.", "Its volume ends 8% smaller than in the measured structure from which it began, which is beyond the usual error."]}, "run_times": {"this_property": ["Our DFT code, r²SCAN single point, 2 runs (20 atoms): 7 s (36 k-points) and 15 s (144 k-points) on 4 vCPUs (AMD EPYC).", "Our DFT code, HSE06 single point with band energies (20 atoms, 3×3×3 k-mesh, bands at 1 k-point): 23 s on 16 vCPUs (AMD EPYC).", "Our DFT code, r²SCAN single point with band energies (20 atoms, 75 k-points, bands at 4 k-points): 7 s on 4 vCPUs (AMD EPYC).", "Our DFT code, r²SCAN DFPT Γ-point phonons, permittivity and Born charges with their ground state (20 atoms, 36 k-points, further k-points of its own for the field's response): 20 s on 16 vCPUs (AMD EPYC).", "pydefect, finite-size charge corrections, 8 runs: 2 to 4 s each on 4 vCPUs, summing to 20 s.", "Its runs, timed or not, include those on the perfect crystal, and any on an element, but not those behind its hull of competing phases."]}}